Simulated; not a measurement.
{"formula": "ScNb2Pt9", "space_group": "P4/mmm", "property": "electric field gradients and quadrupole couplings", "method": {"name": "r²SCAN", "program": "dft", "known_error": "These runs use's own PAW data, which differ from the ground state's."}, "notes": ["The gradients are for atoms at rest. Vzz is the tensor's principal value of largest size. A coupling is the size of eQVzz/h, for the isotope's tabulated quadrupole moment Q (Stone, IAEA, INDC(NDS)-0833, 2021). A site's number counts its element's sites in the structure's order.", "Spin–orbit coupling is left out, which can move the gradients at and beside Pt. In our tests it moved some heavy elements' by next to nothing, and Bi's in Bi₂Se₃ by over half."], "caution": "Some of these results are doubtful; see the notes after them.", "values": {"sites": {"Sc": {"Vzz_1e21_V_per_m2": 0.41, "asymmetry": 0.0, "isotope": "45Sc", "quadrupole_coupling_size_MHz": 2.18, "highest_NQR_line_MHz": 0.467}, "Nb": {"Vzz_1e21_V_per_m2": 1.73, "asymmetry": 0.0, "isotope": "93Nb", "quadrupole_coupling_size_MHz": 13.4, "highest_NQR_line_MHz": 2.24}, "Pt1": {"Vzz_1e21_V_per_m2": -11.0, "asymmetry": 0.0, "Vzz_axis": "along c"}, "Pt2": {"Vzz_1e21_V_per_m2": -6.68, "asymmetry": 0.5, "Vzz_axis": "at right angles to c"}, "Pt3": {"Vzz_1e21_V_per_m2": -4.31, "asymmetry": 0.0, "Vzz_axis": "along c"}, "Pt4": {"Vzz_1e21_V_per_m2": -9.84, "asymmetry": 0.1, "Vzz_axis": "at right angles to c"}}}, "structure": {"cell": {"a": 3.966, "c": 11.996}, "sites": [["Sc", "1a", 0, 0, 0], ["Nb", "2g", 0, 0, 0.3301], ["Pt", "1c", 0.5, 0.5, 0], ["Pt", "2e", 0, 0.5, 0.5], ["Pt", "2h", 0.5, 0.5, 0.3359], ["Pt", "4i", 0, 0.5, 0.1708]], "relaxed_in": "r²SCAN", "starting_structure": "a calculated one from the Alexandria database"}, "ground_state": {"method": "r²SCAN", "program": "dft", "energy_above_hull_meV_per_atom": 56, "magnetic_order": "none"}, "notes_on_the_results": {"notes": ["By Löwdin's projections in the DFT code, Pt1's d orbitals hold 9.03 electrons, and dxy + dx²−y² − (dxz + dyz)/2 − dz² is +0.04, with z along the axis of Vzz; Pt2's d orbitals hold 8.94 electrons, and dxy + dx²−y² − (dxz + dyz)/2 − dz² is −0.04, with z along the axis of Vzz; Pt4's d orbitals hold 8.97 electrons, and dxy + dx²−y² − (dxz + dyz)/2 − dz² is −0.03, with z along the axis of Vzz. These counts move charge from anions to cations, so they compare only between sites with like neighbours, and to about 0.03 electron. A positive imbalance makes Vzz more positive, but uneven p orbitals, which aren't counted, often outweigh it.", "The gradient at Pt1, Pt2, Pt3 and Pt4 is what is left of large parts that cancel.", "At Sc and Nb, a coarser mesh of k-points may change the gradient by up to a quarter, or by 0.04 × 10²¹ V/m² where it is small.", "We haven't compared a gradient at Pt1, Pt2, Pt3 and Pt4 with measurement, so the known error doesn't cover it."]}, "run_times": {"this_property": ["r²SCAN single point with electric field gradients (12 atoms, 1,014 k-points): 90 s on 4 vCPUs (Intel Xeon).", "r²SCAN single point with electric field gradients on a coarser k-mesh as a check (12 atoms, 486 k-points): 47 s on 4 vCPUs (Intel Xeon).", "r²SCAN single point (12 atoms, 600 k-points): 54 s on 4 vCPUs (Intel Xeon).", "Together these used 13 vCPU-minutes."]}}